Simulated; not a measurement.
{"formula": "SrPd4In6", "space_group": "I-42m", "property": "Bader charges", "method": {"name": "r²SCAN, with Bader's analysis of the density", "program": "our DFT code", "known_error": "In our tests on over 100 crystals, our DFT code's and VASP's mean charges of an element differed by 0.01 e in the median, and by about 0.3 e at most, in perchlorates, where our DFT code's match a calculation with all the electrons."}, "notes": ["Sites are numbered by element in the order of the structure's list, and are given only where an element's atoms differ by 0.05 e or more.", "A Bader charge is not an oxidation state: in a salt it's usually smaller, and in an alloy it also counts how the atoms share the space.", "Our own script averages the atoms' charges, and gives any maximum of the density on a bond between two like atoms of a non-metal or metalloid to those atoms.", "Electrons between the atoms, as in an electride, count as an atom's unless the density has a maximum there."], "values": {"mean_charges_e": {"Sr": 1.37, "Pd": -0.84, "In": 0.33}, "charges_of_unlike_sites_e": {"In1": 0.36, "In2": 0.31}, "mean_basin_volumes_Å3": {"Sr": 19.6, "Pd": 21.6, "In": 23.6}}, "structure": {"cell": {"a": 7.038, "c": 9.997}, "sites": [["Sr", "2a", 0, 0, 0], ["Pd", "8i", 0.1729, 0.1729, 0.4228], ["In", "4c", 0, 0.5, 0], ["In", "8i", 0.177, 0.177, 0.7033]], "relaxed_in": "r²SCAN", "starting_structure": "a calculated one from the Alexandria database"}, "ground_state": {"method": "r²SCAN", "program": "our DFT code", "energy_above_hull_meV_per_atom": 33, "magnetic_order": "none"}, "run_times": {"this_property": ["Our DFT code, r²SCAN single point with Bader charges (11 atoms, 7×7×7 k-mesh): 44 s on 4 vCPUs (AMD EPYC)."]}}